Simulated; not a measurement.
{"formula": "Sc5TiGa6", "space_group": "C2/m", "property": "electric field gradients and quadrupole couplings", "method": {"name": "r²SCAN", "program": "dft", "known_error": "In our tests on 74 crystals, none a known magnet or with a U, 83 quadrupole couplings lay typically 10% from the measured ones, but small ones can be far off, and in four salts with nearly degenerate d orbitals Fe's Mössbauer splittings were mostly 1.6 to 3 times too large."}, "notes": ["The gradients are for atoms at rest. Vzz is the tensor's principal value of largest size. A coupling is the size of eQVzz/h, for the isotope's tabulated quadrupole moment Q (Stone, IAEA, INDC(NDS)-0833, 2021). A site's number counts its element's sites in the structure's order.", "The gradients are those of the magnetic state, whose order, uneven filling of the orbitals or slight distortion can give a site a gradient or an asymmetry that the structure's symmetry forbids. Where it makes a site's atoms differ, the largest is given. An NQR line leaves out the hyperfine field of that order, which would split it.", "The remaining notes are on the crystal's structure and ground state.", "r²SCAN can give a metal moments that are too large, or that the real one lacks, and can choose the wrong order."], "caution": "Some of these results are doubtful; see the notes after them.", "structure": {"cell": {"a": 14.436, "b": 6.047, "c": 4.986, "beta": 93.65}, "sites": [["Sc", "2a", 0, 0, 0], ["Sc", "4i", 0.1683, 0, 0.6795], ["Sc", "4i", 0.3324, 0, 0.3133], ["Ti", "2b", 0, 0.5, 0], ["Ga", "4h", 0, 0.2604, 0.5], ["Ga", "8j", 0.1604, 0.2562, 0.1824]], "relaxed_in": "r²SCAN", "starting_structure": "a calculated one from the Alexandria database"}, "values": {"sites": {"Sc1": {"Vzz_1e21_V_per_m2": -1.4, "asymmetry": 0.89, "isotope": "45Sc", "quadrupole_coupling_size_MHz": 7.46, "highest_NQR_line_MHz": 1.46}, "Sc2": {"Vzz_1e21_V_per_m2": -0.23, "asymmetry": 0.2, "isotope": "45Sc", "quadrupole_coupling_size_MHz": 1.24, "highest_NQR_line_MHz": 0.265}, "Sc3": {"Vzz_1e21_V_per_m2": -0.96, "asymmetry": 0.13, "isotope": "45Sc", "quadrupole_coupling_size_MHz": 5.11, "highest_NQR_line_MHz": 1.09}, "Ti": {"Vzz_1e21_V_per_m2": 0.73, "asymmetry": 0.96, "isotope": "49Ti", "quadrupole_coupling_size_MHz": 4.37, "highest_NQR_line_MHz": 0.844}, "Ga1": {"Vzz_1e21_V_per_m2": -7.98, "asymmetry": 0.1, "Vzz_axis": "at 45° to its shortest bond (to Ti)", "isotope": "69Ga", "quadrupole_coupling_size_MHz": 33.0, "highest_NQR_line_MHz": 16.5}, "Ga2": {"Vzz_1e21_V_per_m2": -8.45, "asymmetry": 0.02, "Vzz_axis": "at 44° to its shortest bond (to Ti)", "isotope": "69Ga", "quadrupole_coupling_size_MHz": 34.9, "highest_NQR_line_MHz": 17.5}}}, "ground_state": {"method": "r²SCAN", "program": "dft", "energy_above_hull_meV_per_atom": 52, "magnetic_order": "antiferromagnetic"}, "notes_on_the_results": {"notes": ["By Löwdin's projections, Ga1's p orbital along the axis of Vzz holds 1.00 electrons, and the two across it 0.75 each on average; Ga2's p orbital along the axis of Vzz holds 1.01 electrons, and the two across it 0.76 each on average. These counts move charge from anions to cations, so they compare only between sites with like neighbours, and to about 0.03 electron. In our tests such counts followed large changes of a gradient, but not always those of about 10%.", "At Sc1, Sc2, Sc3 and Ti, a coarser mesh of k-points may change the gradient by up to a quarter, or by 0.04 × 10²¹ V/m² where it is small.", "Where the asymmetry is near 1, Vzz's sign and axis say little."]}, "run_times": {"this_property": ["r²SCAN single point with electric field gradients, 2 runs (24 atoms, spin-polarised): 1.8 min (192 k-points) and 2.2 min (525 k-points) on 16 vCPUs (AMD EPYC).", "r²SCAN single point (24 atoms, 192 k-points, spin-polarised): 2.2 min on 16 vCPUs (AMD EPYC).", "Together these used 1.7 vCPU-hours."]}}